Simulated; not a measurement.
{"formula": "AuF", "space_group": "P2_1/m", "property": "Seebeck coefficient against doping and temperature", "of": {"carriers": "holes"}, "method": {"name": "Boltzmann equation at a constant relaxation time, on HSE06's bands with spin–orbit coupling, as our own script fitted them to its levels and r²SCAN's", "program": "The DFT code and BoltzTraP2 26.3.1", "known_error": "In our tests on five undoped semimetals at 300 K, it had the wrong sign in two, and missed the measured coefficients by 8 to 79 μV/K, while it gave another, Fe₂VAl, a false gap of about 1 eV. In later tests with the DFT code on ScAs and WSi₂, whose bands overlap by over 1 eV, it had the right signs, and missed their small coefficients by up to 7 μV/K. Our only test on a doped crystal whose bands overlap by over 0.1 eV in r²SCAN was Cu₃SbSe₄, which is really a semiconductor, and there it missed measured coefficients by up to 370 μV/K."}, "notes": ["BoltzTraP2 interpolated the bands from 717 k-points that symmetry leaves distinct, and misses further points near the edges by about 1 meV.", "The undoped values hang on the gap, and the coefficient above all on the assumption that electrons and holes have the same relaxation time.", "Each mass is that of one parabolic band with as many holes and the same conductivity or Seebeck coefficient. Those are of the holes alone, and count the undoped crystal's own among them.", "While one sign of carrier conducts, the coefficient depends on how the relaxation time changes with energy, and not on its length. The second set of values has scattering in proportion to the density of states, which in doped crystals missed measurements by more, nearly always falling short, and sometimes had the wrong sign.", "The highest power factor is sought among the dopings of 10¹⁷ to 10²¹ per cm³ that give the coefficient the carriers' own sign, and leave the Fermi level within 0.5 eV of the gap.", "Doping only moves the Fermi level in the static crystal's bands, which is crude at 10²¹ per cm³. Phonon drag and polarons are left out, and whether the crystal can be so doped or so heated isn't calculated."], "caution": "Some of these results are doubtful; see the notes after them.", "values": {"net_doping_per_cm3": [1e+18, 1e+19, 1e+20, 1e+21], "seebeck_coefficient_microvolt_per_K": {"300 K": [365, 220, 74, null], "600 K": [150, 200, 124, null], "900 K": [110, 124, 141, null]}, "seebeck_coefficient_with_scattering_by_density_of_states_microvolt_per_K": {"300 K": [336, 164, 52, null], "600 K": [238, 213, 94, null], "900 K": [186, 180, 121, null]}, "seebeck_coefficient_by_axis_microvolt_per_K": {"best conducting": {"300 K": [397, 223, 76, null], "600 K": [280, 262, 128, null], "900 K": [218, 214, 157, null]}, "second": {"300 K": [336, 216, 70, null], "600 K": [53, 144, 117, null], "900 K": [21, 44, 120, null]}, "third": {"300 K": [-30, 186, 44, null], "600 K": [-376, -306, 67, null], "900 K": [-348, -342, -144, null]}}, "conductivity_over_relaxation_time_1e18_per_ohm_m_s": {"300 K": [0.14, 1.2, 11, null], "600 K": [1.4, 1.9, 11, null], "900 K": [4.8, 5.2, 11, null]}, "conductivity_over_relaxation_time_by_axis_1e18_per_ohm_m_s": {"best conducting": {"300 K": [0.25, 2.2, 22, null], "600 K": [2.2, 3.4, 21, null], "900 K": [8.0, 8.8, 22, null]}, "second": {"300 K": [0.16, 1.3, 12, null], "600 K": [1.7, 2.2, 11, null], "900 K": [5.8, 6.0, 11, null]}, "third": {"300 K": [0.0086, 0.048, 0.28, null], "600 K": [0.23, 0.17, 0.26, null], "900 K": [0.74, 0.67, 0.39, null]}}, "undoped_seebeck_coefficient_microvolt_per_K": {"300 K": 229, "600 K": 141, "900 K": 109}, "undoped_seebeck_coefficient_with_scattering_by_density_of_states_microvolt_per_K": {"300 K": 404, "600 K": 240, "900 K": 186}, "undoped_seebeck_coefficient_by_axis_microvolt_per_K": {"best conducting": {"300 K": 442, "600 K": 281, "900 K": 218}, "second": {"300 K": 90, "600 K": 39, "900 K": 18}, "third": {"300 K": -465, "600 K": -380, "900 K": -348}}, "undoped_conductivity_over_relaxation_time_1e18_per_ohm_m_s": {"300 K": 0.056, "600 K": 1.3, "900 K": 4.8}, "undoped_conductivity_over_relaxation_time_by_axis_1e18_per_ohm_m_s": {"best conducting": {"300 K": 0.084, "600 K": 2.1, "900 K": 7.9}, "second": {"300 K": 0.074, "600 K": 1.7, "900 K": 5.8}, "third": {"300 K": 0.011, "600 K": 0.24, "900 K": 0.74}}, "undoped_carriers_of_each_sign_per_cm3": {"300 K": 3.6e+17, "600 K": 9.4e+18, "900 K": 3.7e+19}, "fermi_level_below_the_valence_band_top_eV": {"300 K": [-0.05, 0.01, 0.14, null], "600 K": [-0.05, -0.02, 0.12, null], "900 K": [-0.01, 0.0, 0.11, null]}, "conductivity_mass_in_electron_masses": {"300 K": [0.23, 0.23, 0.25, null], "600 K": [0.25, 0.25, 0.26, null], "900 K": [0.27, 0.27, 0.28, null]}, "seebeck_mass_in_electron_masses": {"300 K": [0.52, 0.53, 0.55, null], "600 K": [0.53, 0.53, 0.51, null], "900 K": [0.5, 0.5, 0.49, null]}, "highest_power_factor_over_relaxation_time_1e10_W_per_m_K2_s": {"300 K": 7.3, "600 K": 17, "900 K": 23}, "doping_at_that_power_factor_per_cm3": {"300 K": 4e+19, "600 K": 7e+19, "900 K": 1e+20}, "seebeck_coefficient_at_that_power_factor_microvolt_per_K": {"300 K": 123, "600 K": 144, "900 K": 128}, "gap_of_these_bands_eV": 0.23}, "structure": {"cell": {"a": 3.151, "b": 3.327, "c": 5.586, "beta": 93.24}, "sites": [["Au", "2e", 0.1073, 0.25, 0.3462], ["F", "2e", 0.7275, 0.25, 0.8706]], "relaxed_in": "r²SCAN+rVV10", "starting_structure": "a calculated one from the Open Quantum Materials Database"}, "ground_state": {"method": "r²SCAN+rVV10", "program": "dft", "energy_above_hull_meV_per_atom": 36, "magnetic_order": "none"}, "notes_on_the_results": {"notes": ["The bands are r²SCAN's, corrected by a fit to HSE06's own levels at 90 k-points. Near the edges the fit misses a point that is left out of it by about 2 meV, on average.", "The bands have a gap of 0.23 eV, against an overlap of 0.12 eV in r²SCAN with spin–orbit coupling.", "Within 0.3 eV of their top, the valence bands have maxima at the zone-boundary point k = (0.5, 0, −0.5) (one valley). Here k is in the reciprocal axes of the conventional cell. Valleys with a barrier of under 15 meV between them count as one.", "If the real crystal has a gap, even HSE06 may leave it too narrow or closed, since the structure was relaxed without one, which can move the bonds that set it.", "The undoped crystal's own electrons and holes change the coefficient by 10 μV/K or more up to 10¹⁸ per cm³ at 300 K, up to 10¹⁹ at 600 K and up to 10²⁰ at 900 K, and the second set's often at heavier doping and lower temperature too. Those values hang on the gap, and on giving electrons and holes the same relaxation time.", "A null Seebeck coefficient at one doping is where the Fermi level would lie over 0.5 eV beyond the gap, which wasn't calculated.", "The values without an axis are for grains of all orientations side by side. In so low a symmetry the axes are the conductivity's principal ones, which are found anew at each doping and temperature. It can conduct under 5% as well along the third as it does at best, so the coefficient there is of little use, and a few carriers of the other sign can set it.", "The remaining notes are on the crystal's structure and ground state.", "The ground state's bands, in r²SCAN+rVV10, touch or overlap only slightly, and that functional can close a real gap."]}, "run_times": {"this_property": ["r²SCAN single point, 2 runs (4 atoms): 6 s (150 k-points) and 9 s (630 k-points) on 4 vCPUs (Intel Xeon).", "r²SCAN single point with band energies, 2 runs (4 atoms, 392 k-points): 9 s (bands at 30 k-points) and 11 s (bands at 548 k-points) on 4 vCPUs (Intel Xeon).", "r²SCAN single point with band energies, 2 runs (4 atoms, 392 k-points, bands at 1,681 k-points): 7 to 13 s each on 16 vCPUs.", "r²SCAN+SOC single point with band energies, 6 runs (4 atoms, 324 k-points): from 6 s (bands at 153 k-points) to 16 s (bands at 71 k-points) on 16 vCPUs, summing to 68 s.", "r²SCAN+SOC single point with band energies, 2 runs (4 atoms, 324 k-points): 18 s (bands at 18 k-points) and 24 s (bands at 42 k-points) on 4 vCPUs (Intel Xeon).", "Gaussian-process model of a hybrid's correction to the bands, 3 runs: 1 s each on 4 vCPUs (AMD EPYC), summing to 3 s.", "HSE06+SOC single point with band energies, 2 runs (4 atoms, 120 k-points, light settings): 25 s (bands at 28 k-points) and 40 s (bands at 20 k-points) on 16 vCPUs (Intel Xeon).", "BoltzTraP2, band interpolation and Boltzmann transport (4 atoms, 2 bands, 717 irreducible k-points): 12 s on 4 vCPUs (AMD EPYC).", "BoltzTraP2, band interpolation and search for valleys (4 atoms, 2 bands, 717 irreducible k-points): 11 s on 4 vCPUs (AMD EPYC).", "Together these used 48 vCPU-minutes."]}}